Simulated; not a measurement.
{"formula": "Ca2CuIrO6", "space_group": "P-1", "property": "relaxed structure and formation energy", "method": {"name": "r²SCAN+U (U = 3 eV on Cu)", "program": "dft", "known_error": "On oxides, oxysalts and halides of mono- and divalent Cu in our tests, each left out of the fit of its elements' energies, it missed measured formation enthalpies by 0.02 eV per atom on average. Its competing phases and elements may have used any of our builds. Put on one zero, their energies agreed within 0.13 meV per atom in nine of ten, but about one magnetic run in fifty ended in another state."}, "notes": ["The values with spin–orbit coupling rest on a further run, with no atom moved and the spins started along c. All the others leave it out.", "The hull is built from a list of measured and predicted phases of these elements, in the same method. Most of those were relaxed by a learned potential and then loosely by DFT, which in a few left the potential's cell as it was.", "The energies of the metals with a U, and of O₂, F₂ and Cl₂, each have a shift that is fitted to measured formation enthalpies.", "A label such as O1 counts that element's sites, in the structure's order.", "The formation energy is relative to fcc Ca, Cu's fitted energy, fcc Ir and O₂'s fitted energy.", "Its gap is called direct or indirect in the zone of the magnetic cell, which is twice as large as the crystal's primitive cell and folds its bands.", "With spin–orbit coupling a gap in r²SCAN+U is usually too narrow, so it needn't be nearer the real one than the gap without.", "The magnetic orders were compared without spin–orbit coupling, which is strong on Ir, and can change which is lowest.", "r²SCAN+U can choose the wrong magnetic order, or give one to a crystal that really has none.", "Where Cu is beyond divalent, the gap and the moments can be false: r²SCAN with a U gave both to LaCuO₃, whose films are paramagnetic metals (Wang et al., arXiv:2504.07369, 2025)."], "caution": "Some of these results are doubtful; see the notes after them.", "values": {"formation_energy_eV_per_atom": -1.881, "energy_above_hull_meV_per_atom": 28, "band_gap_eV": 0.6, "gap_is_direct": false, "least_direct_gap_eV": 0.76, "density_g_per_cm3": 6.15, "volume_Å3_per_atom": 11.66, "magnetic_order": "antiferromagnetic", "kind_of_order_is_decided_in_this_method": true, "net_moment_μB_per_formula_unit": 0.0, "formation_energy_with_spin_orbit_eV_per_atom": -1.889, "band_gap_with_spin_orbit_eV": 0.44, "dimensions_of_bonding": 3, "is_polar": false, "nearest_neighbours_Å": {"Cu–O": 1.92, "Ir–O": 1.92, "Ca–O": 2.3}, "neighbours": {"Ca": "8 O at 2.30 to 3.04 Å [2 more O at 3.17 to 3.18 Å]", "Cu": "6 O (2 at 1.92, 2 at 1.99 and 2 at 2.36 Å) [CuO₆ octahedron, uneven bonds, angles 84 to 96°]", "Ir": "6 O (4 at 1.92 and 2 at 1.94 Å) [IrO₆ octahedron]", "O1": "1 Ir at 1.92 Å, 1 Cu at 1.92 Å (Ir–O–Cu 153°) and 2 Ca at 2.36 and 2.42 Å", "O2": "1 Ir at 1.92 Å, 4 Ca (2 at 2.35 to 2.47 and 2 at 2.83 to 3.04 Å) and 1 Cu at 2.36 Å", "O3": "1 Ir at 1.94 Å, 1 Cu at 1.99 Å (Ir–O–Cu 143°) and 2 Ca at 2.30 and 2.59 Å"}, "shortest_distances_of_other_pairs_Å": {"Ca–Ir": 3.21, "Ca–Cu": 3.26, "Ca–Ca": 3.68, "Cu–Ir": 3.73}, "lowest_mixture_of_other_formulas": [{"formula": "Ca3IrO6", "space_group": "R-3", "share_of_atoms": 0.5, "formation_energy_eV_per_atom": -2.453, "structure_is_from": "OQMD"}, {"formula": "Ca2Ir2O7", "space_group": "Fd-3m", "share_of_atoms": 0.275, "formation_energy_eV_per_atom": -1.889, "structure_is_from": "Alexandria"}, {"formula": "CuO", "space_group": "C2/c", "share_of_atoms": 0.2, "formation_energy_eV_per_atom": -0.813, "structure_is_from": "the Materials Project"}, {"formula": "O2", "share_of_atoms": 0.025}], "energy_above_that_mixture_meV_per_atom": 28}, "structure": {"cell": {"a": 5.24, "b": 5.309, "c": 5.575, "alpha": 118.41, "beta": 117.17, "gamma": 90}, "sites": [["Ca", "2i", 0.2346, 0.7259, 0.4602], ["Cu", "1a", 0, 0, 0], ["Ir", "1e", 0.5, 0.5, 0], ["O", "2i", 0.1824, 0.6836, 0.9871], ["O", "2i", 0.2377, 0.2067, 0.5551], ["O", "2i", 0.3625, 0.2681, 0.1237]], "relaxed_in": "r²SCAN+U (U = 3 eV on Cu)", "before_relaxation": {"source": "a calculated one from the Alexandria database", "space_group": "P-1", "cell": {"a": 5.21, "b": 5.245, "c": 5.713, "alpha": 116.5, "beta": 116.14, "gamma": 90.08}, "sites": [["Ca", "2i", 0.2312, 0.7169, 0.4474], ["Cu", "1a", 0, 0, 0], ["Ir", "1e", 0.5, 0.5, 0], ["O", "2i", 0.173, 0.6826, 0.9869], ["O", "2i", 0.2449, 0.2119, 0.5746], ["O", "2i", 0.3681, 0.2696, 0.141]]}}, "notes_on_the_results": {"notes": ["DFT reaches this structure both by itself and after a learned potential has taken the relaxation's first steps. No distortion of lower symmetry was looked for, except any that an order of spins or orbitals brings, so the crystal may be unstable against one.", "Through its 8 O, Ca shares faces with 1 Ca, 1 Cu and 1 Ir, edges with 4 Ca, 2 Cu and 2 Ir, and corners with 4 Ca, 1 Cu and 1 Ir. Through its 6 O, Cu shares faces with 2 Ca, edges with 4 Ca, and corners with 2 Ca and 6 Ir. Through its 6 O, Ir shares faces with 2 Ca, edges with 4 Ca, and corners with 2 Ca and 6 Cu.", "Another structure of this formula, one from the Materials Project in space group P2_1/c, lies 26 meV per atom below the crystal. That structure has a formation energy of −1.907 eV per atom and 11.5 Å³ per atom, and is listed with 20 atoms in its primitive cell. On its own mesh of k-points, that structure's gap is 0.4 eV in r²SCAN+U (a full calculation may find another magnetic order, and a gap that differs by about 1 eV).", "Occupations of the d shells' natural orbitals, out of 1 for each spin, with U = 3 eV on Cu: Cu, majority 1.00, 0.99 × 2, 0.98, 0.97 and minority 1.00 × 2, 0.99, 0.98, 0.35.", "The electrons with a U may settle in several states, and this is the lowest that a search found in this cell.", "The crystal has moments on Ir, which has no U, and in our tests on such compounds the gap in r²SCAN+U was typically a third of HSE06's."]}, "run_times": {"relaxation_and_ground_state": ["The learned potential PET-MAD, first guess at the structure, which DFT may not use (10 atoms): 12 s on 4 vCPUs (AMD EPYC).", "r²SCAN+U single point, 7 runs: from 11 s (20 atoms, 24 k-points, spin-polarised, light settings) to 17 s (10 atoms, 90 k-points, spin-polarised) on 4 vCPUs (AMD EPYC), summing to 1.7 min.", "r²SCAN+U single point, 22 runs (spin-polarised): from 8 s (10 atoms, 252 k-points, light settings) to 67 s (20 atoms, 224 k-points) on 16 vCPUs (AMD EPYC), summing to 8.0 min.", "r²SCAN+U search for the lowest filling of the orbitals, 3 runs (spin-polarised, light settings): from 10 s (20 atoms, 12 k-points) to 19 s (10 atoms, 3×3×3 k-mesh) on 4 vCPUs (AMD EPYC), summing to 48 s.", "r²SCAN+U relaxation, 6 runs (spin-polarised): from 11 s (10 atoms, 5×5×5 k-mesh, 2 steps) to 55 s (20 atoms, 90 k-points, 6 steps) on 16 vCPUs (AMD EPYC), summing to 3.4 min.", "r²SCAN+U single point with band energies, 3 runs (20 atoms, spin-polarised): from 10 s (60 k-points, bands at 12 k-points) to 52 s (224 k-points, bands at 273 k-points) on 16 vCPUs (AMD EPYC), summing to 94 s.", "r²SCAN+U+SOC single point with band energies, 2 runs (20 atoms, 60 k-points): 45 s (bands at 12 k-points) and 55 s (with a search for the band edges over many further k-points) on 16 vCPUs (AMD EPYC).", "Together these used 4.1 vCPU-hours."]}}